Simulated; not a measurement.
{"series": "Loss of NMe3 from Zn(NMe3)Z2 as a neutral molecule, in the gas", "what_changes": "the ligand Z, which stays", "about": "These values are gathered from the members' own records, and the series may have further members that aren't given here. A pair of members is compared in the methods that have both. The methods disagree on it if two put it in opposite orders, each by more than any stated margin, and it's otherwise too close to tell if one is within that margin. Signs are counted likewise. A percentage is null where the mean size is within the margin. Agreement between methods doesn't show that they're right.", "quantities": [{"quantity": "the reaction's enthalpy at 298 K, in kJ/mol", "methods_and_checks": ["Single points, in Gaussian bases, on PBE0-D3(BJ) structures, with shared vibrational and spin–orbit terms. CCSD(T) is in a triple-zeta basis, with MP2's correction to quadruple zeta. A member may never have been made. The check that follows covers only the members that are marked as within it. On 25 measured binding enthalpies of neutral ligands (mostly CO on transition metals, and amines and ethers on group 13), ωB97M-V is off by a mean of 13 kJ/mol (12%), and misses the marks that were set beforehand."], "members": [{"member": "ZnMe2(NMe3) (Z = Me)", "ωB97M-V": 39.0, "PBE0-D3(BJ)": 36.1, "r²SCAN-D4": 39.6, "ωB97M(2)": 41.5, "CCSD(T)": 48.3}, {"member": "ZnEt2(NMe3) (Z = Et)", "ωB97M-V": 42.3, "PBE0-D3(BJ)": 38.6, "r²SCAN-D4": 42.4, "ωB97M(2)": 44.3, "CCSD(T)": 50.0}, {"member": "ZnCl2(NMe3) (Z = Cl)", "ωB97M-V": 101.1, "PBE0-D3(BJ)": 99.0, "r²SCAN-D4": 102.7, "ωB97M(2)": 107.0, "CCSD(T)": 116.5}, {"member": "Zn(acac)2(NMe3) (Z = acac, acetylacetonato)", "ωB97M-V": 52.8, "PBE0-D3(BJ)": 43.2, "r²SCAN-D4": 49.1, "ωB97M(2)": 53.3}], "agreement": {"margin": 4.0, "all methods": {"on_each_member's_sign": {"agree": 4, "disagree": 0}, "on_each_pair's_order": {"agree": 5, "disagree": 0, "too_close_to_tell": 1}}, "PBE0-D3(BJ) against ωB97M-V": {"on_each_member's_sign": {"agree": 4, "disagree": 0}, "on_each_pair's_order": {"agree": 5, "disagree": 0, "too_close_to_tell": 1}, "mean_difference": -4.57, "mean_absolute_difference_as_percent_of_the_mean_size": 7.8, "mean_absolute_difference_in_changes_between_members_as_percent_of_their_mean_size": 11.8}, "r²SCAN-D4 against ωB97M-V": {"on_each_member's_sign": {"agree": 4, "disagree": 0}, "on_each_pair's_order": {"agree": 5, "disagree": 0, "too_close_to_tell": 1}, "mean_difference": -0.35, "mean_absolute_difference_as_percent_of_the_mean_size": 2.6, "mean_absolute_difference_in_changes_between_members_as_percent_of_their_mean_size": 8.3}, "ωB97M(2) against ωB97M-V": {"on_each_member's_sign": {"agree": 4, "disagree": 0}, "on_each_pair's_order": {"agree": 5, "disagree": 0, "too_close_to_tell": 1}, "mean_difference": 2.73, "mean_absolute_difference_as_percent_of_the_mean_size": 4.6, "mean_absolute_difference_in_changes_between_members_as_percent_of_their_mean_size": 8.5}, "CCSD(T) against ωB97M-V": {"on_each_member's_sign": {"agree": 3, "disagree": 0}, "on_each_pair's_order": {"agree": 2, "disagree": 0, "too_close_to_tell": 1}, "mean_difference": 10.8, "mean_absolute_difference_as_percent_of_the_mean_size": 17.8, "mean_absolute_difference_in_changes_between_members_as_percent_of_their_mean_size": 12.4}}}, {"quantity": "the length of the bond that breaks, in Å", "methods_and_checks": ["Relaxed in PBE0-D3(BJ), in the DFT code. On 33 measured gas-phase bond lengths, PBE0-D3(BJ) is off by a mean of 0.009 Å (0.5%), and passes the marks that were set beforehand."], "members": [{"member": "ZnMe2(NMe3) (Z = Me)", "PBE0-D3(BJ)": 2.387}, {"member": "ZnEt2(NMe3) (Z = Et)", "PBE0-D3(BJ)": 2.379}, {"member": "ZnCl2(NMe3) (Z = Cl)", "PBE0-D3(BJ)": 2.111}, {"member": "Zn(acac)2(NMe3) (Z = acac, acetylacetonato)", "PBE0-D3(BJ)": 2.146}]}]}